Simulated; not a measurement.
{"formula": "Sr2Ga2Al3", "space_group": "C2/m", "property": "optical response and colour of a metal", "method": {"name": "r²SCAN", "program": "dft", "known_error": "In our tests on 21 metals, its reflectance near 633 nm missed the measured one by 4 percentage points in the median, but by 19 to 28 in copper, TiN and AuAl₂, and in an earlier test by 38 in VN."}, "notes": ["The spectrum is that of independent particles, without local fields or spin–orbit coupling. The free electrons' damping isn't calculated, but taken as 0.1 eV. The transitions between bands are smeared by 0.1 eV, and their lifetimes, which would smooth peaks and dips, are left out.", "A reflectance is a flat surface's at normal incidence, and the colour is that of its mirror reflection in daylight. They and ε are means over polarisations. The film is free-standing and has that mean ε, and the sunlight is AM1.5G. The sphere is far smaller than the wavelength, and a value for a range is a mean over photon energy.", "The lowest plasmon is taken as the first energy at which ε₁ rises through zero with an ε₂ under 2, or under 5 if that zero is sharp. The strongest peak of energy loss can lie far higher. Over 8 eV ε₁ often grazes zero, so the plasmon can be many eV wide, and another zero could have counted. Its energy hasn't been tested against measurement."], "values": {"unscreened_plasma_energy_of_free_electrons_eV": 3.74, "least_unscreened_plasma_energy_over_polarisations_eV": 2.93, "polarisation_of_plasmon_and_onset": "in the direction in which the crystal conducts best", "lowest_plasmon_eV": 11.92, "interband_onset_eV": null, "reflectance_percent": {"450 nm": 55, "550 nm": 53, "633 nm": 52, "650 nm": 52}, "permittivity_at_633_nm": {"ε1": 3.8, "ε2": 22}, "interband_ε2": {"0.5 eV": 30, "0.75 eV": 21, "1 eV": 20, "1.25 eV": 19, "1.5 eV": 22, "2 eV": 22, "3 eV": 14, "5 eV": 5.3}, "colour_CIELAB": {"L*": 78, "a*": 0, "b*": -2, "C*": 2}, "sunlight_absorbed_by_an_opaque_piece_percent": 46, "daylight_through_a_10_nm_film_percent": 21, "width_of_hyperbolic_range_eV": 0.0, "absorption_of_a_small_sphere_in_water_um2_per_um3": {"400 to 700 nm": 13, "700 to 1350 nm": 5.7}, "mean_interband_ε2_from_800_to_2500_nm": 21}, "structure": {"cell": {"a": 12.134, "b": 4.231, "c": 7.048, "beta": 102.26}, "sites": [["Sr", "4i", 0.3297, 0, 0.2595], ["Ga", "4i", 0.3847, 0, 0.8034], ["Al", "2a", 0, 0, 0], ["Al", "4i", 0.0635, 0, 0.3751]], "relaxed_in": "r²SCAN", "starting_structure": "a calculated one from the Alexandria database"}, "ground_state": {"method": "r²SCAN", "program": "dft", "energy_above_hull_meV_per_atom": 89, "magnetic_order": "none"}, "notes_on_the_results": {"notes": ["The free electrons' plasma energy is 3.74 eV (4.3 along b, 3.8 nearly perpendicular to the ab plane and 2.9 at 8° from a). The plasmon is given for light polarised in the direction in which the crystal conducts best. That polarisation's ε₁ first rises through zero at 1.16 eV, but with an ε₂ of 20 that is too damped to count as a plasmon. The lowest zero that is sharp, or has little loss, is the plasmon at 11.92 eV.", "For light polarised in the direction in which the crystal conducts best, the ε₂ of the transitions between bands is already over 1 at 0.3 eV, the lowest energy that is looked at, so no onset is given. A clear window, in which it stays under 1 just above the plasmon, is looked for only where the plasmon lies under 5 eV.", "At 633 nm, by axis, ε is −2.9 + 21i at 38° from c, 6.4 + 31i along b and 7.8 + 14i at 26° from a. Depending on the polarisation, the reflectance runs from 41 to 58%, a contrast of 16 points by the unrounded values.", "The absorption of a small sphere of it in water has no strong, clear peak between 0.5 and 5 eV, but rises to 103 μm² per μm³ by 5 eV. The sphere's plasmon needs ε₁ near −3.5 and a small ε₂.", "From 1.57 eV to 3.70 eV, ε₁ is negative for one polarisation and positive for another, and that is the widest of several such stretches. But to count as hyperbolic it has to be larger in size than ε₂ in both, and no such range is 0.05 eV wide. Within that stretch it comes nearest at 2.57 eV, where ε is −13 + 24i along b and 7.3 + 14i at 17° from a."]}, "run_times": {"this_property": ["r²SCAN single point with independent-particle optics (7 atoms, 360 k-points, 89 bands, k·p interpolation between the k-points): 2.4 min on 4 vCPUs (Intel Xeon)."]}}